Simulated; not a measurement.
{"formula": "Ba2Pt6SiP", "space_group": "R-3m", "property": "plasma frequency and Fermi velocity", "method": {"name": "r²SCAN", "program": "The DFT code and BoltzTraP2 26.3.1", "known_error": "In our tests on 28 metals, its plasma frequencies missed the measured ones by 13% in the median and were mostly too high, most of all in the magnets Fe and FeSn, at 1.7 and 2.6 times the measured."}, "notes": ["BoltzTraP2 interpolated the bands from 288 irreducible k-points. The sums over the Fermi surface are at 300 K, without spin–orbit coupling. The plasma frequency is Drude's, unscreened. All electrons are taken to have one mean free path λ, which isn't calculated. Correlations that make electrons heavier are left out."], "structure": {"cell": {"a": 6.562, "c": 16.505}, "sites": [["Ba", "6c", 0, 0, 0.2901], ["Pt", "18h", 0.1387, 0.8613, 0.1139], ["Si", "3a", 0, 0, 0], ["P", "3b", 0, 0, 0.5]], "relaxed_in": "r²SCAN", "starting_structure": "a calculated one from the Alexandria database"}, "values": {"plasma_frequency_eV": 3.58, "rms_fermi_velocity_1e5_m_per_s": 5.27, "resistivity_times_mean_free_path_1e-16_ohm_m2": 21.6, "lowest_plasma_frequency_eV": 2.23, "highest_plasma_frequency_eV": 4.09, "resistivity_times_mean_free_path_along_best_axis_1e-16_ohm_m2": 16.8, "resistivity_times_mean_free_path_along_worst_axis_1e-16_ohm_m2": 50.0}, "ground_state": {"method": "r²SCAN", "program": "dft", "energy_above_hull_meV_per_atom": 15, "magnetic_order": "none"}, "notes_on_the_results": {"notes": ["The plasma frequency is 4.09 eV in the ab plane and 2.23 along c, with a root mean square of 3.58. On their own k-mesh, these sums have 0.36 states per eV and atom at the Fermi level.", "The resistivity times λ is 16.8 × 10⁻¹⁶ Ω m² in the ab plane and 50.0 along c, with a harmonic mean of 21.6."]}, "run_times": {"this_property": ["r²SCAN single point with band energies (10 atoms, 6×6×6 k-mesh, bands at 44 k-points): 19 s on 4 vCPUs (AMD EPYC).", "r²SCAN single point with band energies, 4 runs (10 atoms, 6×6×6 k-mesh): from 10 s (bands at 111 k-points) to 27 s (bands at 320 k-points) on 16 vCPUs (AMD EPYC), summing to 74 s.", "BoltzTraP2, band interpolation and Boltzmann transport, 3 runs (10 atoms, 6 bands): from 4 s (44 irreducible k-points) to 6 s (288 irreducible k-points) on 4 vCPUs (AMD EPYC), summing to 14 s.", "Together these used 22 vCPU-minutes."]}}